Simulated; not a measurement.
{"formula": "Tl2GeF4", "space_group": "Fmm2", "property": "band gap", "method": {"name": "HSE06, without phonons or spin–orbit coupling, but for the values that name the coupling", "program": "dft", "known_error": "In our tests on ten halides of Tl or Pb, HSE06 without spin–orbit coupling missed the measured gap by 0.3 eV on average, either way."}, "notes": ["HSE06's band edges were sought on its k-mesh, at points where the ground state's bands lie at or near their edges, and where its own levels pointed to a narrower gap. So a place that symmetry doesn't fix is usually taken from those bands, and is only rough.", "The change that spin–orbit coupling makes to the gap is from HSE06 made self-consistent with it.", "In our tests on five halides of Tl or Pb, HSE06's gap with the coupling was 0.4 to 1.0 eV narrower than the measured one.", "Coordinates of k are in the reciprocal axes of the conventional cell."], "values": {"band_gap_eV": 3.52, "gap_type": "indirect", "valence_top_at": "near k = (0, 0, 0.33)", "conduction_bottom_at": "zone-boundary point k = (0, 0, 1)", "least_direct_gap_eV": 3.92, "least_direct_gap_at": "near k = (0, 0, 0.83)", "band_gap_with_spin_orbit_eV": 3.25, "least_direct_gap_with_spin_orbit_eV": 3.67}, "structure": {"cell": {"a": 7.805, "b": 9.978, "c": 8.16}, "sites": [["Tl", "8b", 0.25, 0.25, 0], ["Ge", "4a", 0, 0, 0.2293], ["F", "8c", 0, 0.2053, 0.2797], ["F", "8d", 0.1764, 0, 0.3793]], "relaxed_in": "r²SCAN", "starting_structure": "a calculated one from the Alexandria database"}, "ground_state": {"method": "r²SCAN", "program": "dft", "energy_above_hull_meV_per_atom": 96, "band_gap_eV": 2.96, "band_gap_with_spin_orbit_eV": 2.67, "magnetic_order": "none"}, "run_times": {"this_property": ["HSE06 single point with band energies, 2 runs (7 atoms): 7 s (3×3×3 k-mesh, bands at 4 k-points) and 15 s (4×4×4 k-mesh, bands at 3 k-points) on 16 vCPUs (Intel Xeon).", "HSE06+SOC single point with band energies (7 atoms, 3×3×3 k-mesh, bands at 4 k-points): 78 s on 16 vCPUs (Intel Xeon).", "Together these used 27 vCPU-minutes."]}}